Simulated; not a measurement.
{"formula": "Ga(SO4)F", "space_group": "P-1", "property": "Bader charges", "method": {"name": "r²SCAN, with Bader's analysis of the density", "program": "our DFT code", "known_error": "In our tests on over 100 crystals, our DFT code's and VASP's mean charges of an element differed by 0.01 e in the median, and by about 0.3 e at most, in perchlorates, where our DFT code's match a calculation with all the electrons."}, "notes": ["A Bader charge is not an oxidation state: in a salt it's usually smaller, and in an alloy it also counts how the atoms share the space.", "Our own script averages the atoms' charges, and gives any maximum of the density on a bond between two like atoms of a non-metal or metalloid to those atoms.", "The remaining notes are on the crystal's structure and ground state.", "The gap in r²SCAN is typically 20 to 30% too narrow, by our tests."], "values": {"mean_charges_e": {"Ga": 2.19, "S": 4.14, "O": -1.4, "F": -0.75}, "mean_basin_volumes_Å3": {"Ga": 6.6, "S": 3.3, "O": 14.3, "F": 13.1}}, "structure": {"cell": {"a": 5.101, "b": 5.053, "c": 7.24, "alpha": 67.61, "beta": 68.44, "gamma": 83.83}, "sites": [["Ga", "1a", 0, 0, 0], ["Ga", "1g", 0, 0.5, 0.5], ["S", "2i", 0.3595, 0.0698, 0.2616], ["O", "2i", 0.2403, 0.2016, 0.4229], ["O", "2i", 0.2159, 0.1703, 0.1045], ["O", "2i", 0.3392, 0.8433, 0.8468], ["O", "2i", 0.3325, 0.7541, 0.369], ["F", "2i", 0.0627, 0.351, 0.7628]], "relaxed_in": "r²SCAN", "starting_structure": "a calculated one from the Open Quantum Materials Database"}, "ground_state": {"method": "r²SCAN", "program": "our DFT code", "energy_above_hull_meV_per_atom": 0, "magnetic_order": "none"}, "run_times": {"this_property": ["Our DFT code, r²SCAN single point with Bader charges (14 atoms, 280 k-points): 11 s on 16 vCPUs (AMD EPYC)."]}}